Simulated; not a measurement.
{"formula": "Li2SrUTe4", "space_group": "P2/m", "property": "band gap", "method": {"name": "HSE06, without phonons or spin–orbit coupling", "program": "dft", "known_error": "We have no test on such magnets, and in our tests on four magnetic dioxides of actinides HSE06 missed the measured gap by 0.3 eV on average."}, "notes": ["Whether the gap is direct is judged in the zone of the magnetic cell, which is twice as large as the crystal's primitive cell and folds its bands.", "Spin–orbit coupling, which is left out, splits a partly filled f shell, and may change this gap markedly.", "The remaining notes are on the crystal's structure and ground state.", "A partly filled 5f shell has several states in r²SCAN, and a calculation can end in one that is up to 0.1 eV per atom above the lowest, with another gap and another ranking of the magnetic orders.", "The ground state's moments on uranium are the spins alone, without the orbital moments that spin–orbit coupling brings. The real moments on uranium, and their order, may be quite different, or they may vanish.", "r²SCAN+rVV10 can choose the wrong magnetic order, or give one to a crystal that really has none."], "structure": {"cell": {"a": 7.447, "b": 4.478, "c": 7.801, "beta": 110.07}, "sites": [["Li", "1a", 0, 0, 0], ["Li", "1f", 0, 0.5, 0.5], ["Sr", "1e", 0.5, 0.5, 0], ["U", "1g", 0.5, 0, 0.5], ["Te", "2m", 0.2394, 0, 0.7237], ["Te", "2n", 0.24, 0.5, 0.2604]], "relaxed_in": "r²SCAN+rVV10", "starting_structure": "a calculated one from the Alexandria database"}, "values": {"band_gap_eV": 1.51, "gap_type": "indirect", "least_direct_gap_eV": 1.73, "band_gap_with_spin_orbit_eV": null}, "ground_state": {"method": "r²SCAN+rVV10", "program": "dft", "energy_above_hull_meV_per_atom": 69, "band_gap_eV": 0.5, "band_gap_with_spin_orbit_eV": 0.42, "magnetic_order": "antiferromagnetic"}, "notes_on_the_results": {"notes": ["HSE06 with spin–orbit coupling isn't set up here for magnets. The change that the coupling makes in r²SCAN+rVV10 would leave a gap of 1.43 eV, but what it does to this partly filled shell there needn't hold in HSE06."]}, "run_times": {"this_property": ["HSE06 single point with band energies (16 atoms, 24 k-points, bands at 7 k-points, spin-polarised): 16 min on 16 vCPUs (Intel Xeon).", "PBEsol+U single point, 2 runs (16 atoms, 6 k-points, spin-polarised): 11 s to 2.3 min each on 4 vCPUs.", "PBEsol+U search for the lowest filling of the orbitals (16 atoms, 6 k-points, spin-polarised, light settings): 4.1 min on 4 vCPUs (AMD EPYC).", "HSE06 single point with band energies, with its SCF unconverged, 2 runs (16 atoms, 24 k-points, bands at 7 k-points, spin-polarised): 9.8 to 15 min each on 32 vCPUs (Intel Xeon).", "Together these used 18 vCPU-hours."]}}